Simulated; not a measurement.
{"formula": "MoTe2", "space_group": "P-6m2", "property": "vacancy", "of": {"defect": "Te vacancy", "site": ["Te", "2h", "1/3", "2/3", 0.0624], "charge": 0}, "method": {"name": "r²SCAN+rVV10 supercell, relaxed in a fixed cell", "program": "dft", "known_error": "In 25 pure metals the vacancy's energy was 0.3 eV from the measured one on average and up to 1.1 eV off, and five vacancies other than O's in compounds with a gap were 0.2 to 1.1 eV too low; no alloy or metallic compound was checked, and of magnetic compounds only two oxides, whose O vacancies were 0.3 and 0.9 eV too high."}, "notes": ["It is in a supercell of 108 atoms that repeats every 10.6 Å.", "In the compound the chemical potential of Te is at most its element's, and wherever it is lower, the vacancy costs less by as much.", "Only the neutral defect was calculated, though in a crystal with a gap a charged one may cost less.", "An element's sites are numbered in the order in which the structure lists them.", "The values leave out spin–orbit coupling.", "The remaining notes are on the crystal's structure and ground state.", "Without spin–orbit coupling, a narrow gap in r²SCAN+rVV10 of a compound of Sb, Te, Hg or Tl can be too wide as well as too narrow."], "structure": {"cell": {"a": 3.547, "c": 28.715}, "sites": [["Mo", "1a", 0, 0, 0], ["Mo", "1d", "1/3", "2/3", 0.5], ["Mo", "2g", 0, 0, 0.2523], ["Te", "2g", 0, 0, 0.4376], ["Te", "2h", "1/3", "2/3", 0.0624], ["Te", "2i", "2/3", "1/3", 0.1899], ["Te", "2i", "2/3", "1/3", 0.3147]], "relaxed_in": "r²SCAN+rVV10", "starting_structure": "a calculated one from the Open Quantum Materials Database"}, "values": {"formation_energy_with_its_atom_put_in_its_element_eV": 2.79, "the_same_with_no_atom_moved_eV": 3.05, "element_as": "trigonal Te (space group P3_121)", "change_of_net_moment_muB": 0.0}, "ground_state": {"method": "r²SCAN+rVV10", "program": "dft", "energy_above_hull_meV_per_atom": 8, "magnetic_order": "none"}, "notes_on_the_results": {"notes": ["Of the sites that DFT relaxed, the cheapest is Te2.", "Relaxing moves the nearest atoms: 3 Mo by 0.10 Å inwards.", "The crystal's gap in r²SCAN+rVV10 is 0.94 eV, and the vacancy leaves no level deep in it, and no free electrons or holes. Its empty levels lie down to about 0.2 eV under the conduction band, and its filled levels lie in the valence band or near it, so any electrons that it frees lie that low, which doesn't rule out a deep donor.", "A learned potential (PET-OMat) gave DFT its first guesses, and found no other low minimum by pushing the atoms around this vacancy. Also relaxed: Te3, 0.02 eV higher (its largest move is Mo's 0.13 Å); Te1, 0.04 eV higher (its largest move is Mo's 0.13 Å); Te4, 0.07 eV higher (its largest move is Mo's 0.13 Å).", "The remaining notes are on the crystal's structure and ground state.", "The crystal lies 8 meV per atom above another structure of this formula, a measured one (COD 9009147) in space group P6_3/mmc."]}, "run_times": {"this_property": ["The learned potential PET-OMat, relaxations of a supercell with a vacancy (107 atoms, 4 defect positions): 63 s on 16 vCPUs (Intel Xeon).", "r²SCAN+rVV10 relaxation in a fixed cell, 5 runs (9 k-points, 5 steps): from 1.9 min to 4.8 min (both of those: 107 atoms) on 16 vCPUs (Intel Xeon), summing to 14 min.", "r²SCAN+rVV10 single point, 16 runs (107 atoms): from 77 s (9 k-points) to 5.8 min (9 k-points, spin-polarised) on 16 vCPUs (Intel Xeon), summing to 55 min.", "r²SCAN+rVV10 single point, 2 runs (12 atoms): 18 s (81 k-points) and 41 s (288 k-points) on 4 vCPUs (Intel Xeon).", "Together these used 19 vCPU-hours.", "Its runs, timed or not, include those on the perfect crystal, but not any shared ones behind its element's energy."]}}